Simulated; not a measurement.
{"formula": "GeSe", "space_group": "Pnma", "property": "a dopant's or impurity's charge states, levels and formation energy", "of": {"defect": "interstitial N"}, "series": ["Guests between the atoms in GeSe (Pnma)", "N between the atoms in different crystals"], "results": {"r²SCAN+rVV10": {"method": {"name": "r²SCAN+rVV10 supercell at one k-point, searched from several starting structures in PBEsol, corrected for its size, and set against HSE06's band edges, with the energies of the states that are stable or nearly so from a larger supercell of 96 atoms at four k-points", "program": "VASP 6.6.1 for the supercells and the alignment of the band edges, and our DFT code for the host's permittivities, gap in HSE06 and competing phases, with our own scripts for the search, the relaxations and the size correction", "known_error": "As it's run here, against 10 measured levels of interstitials (all in Si or Ge), this method was 0.08 eV off on average, or 7% of the gap (18% at worst), where guessing mid-gap is 27% off. Any that it didn't find in the gap (2) count as at its edge. That passed our mark. The tests of the method as it's run here weren't blind: the calculation, and our rules for which values count, were refined after results on those cases had been seen, though nothing was fitted to them. Formation energies were checked only for 8 interstitial 3d metals in Si, and were 0.43 eV (16%) from measured ones on average, and mostly too low.", "formation_energies": "They are VASP's, all raised by 0.13 eV, which is our DFT code's difference from it on single points at a charge of −1, each with its own elements. That is because VASP's PAW files here are lighter."}, "values": {"host_band_gap_in_HSE06_eV": 1.36, "stable_charges": [1, -1, -3], "further_charges_may_be_stable": true, "transition_levels": [{"charges": "+1/-1", "above_valence_band_eV": 0.16, "below_conduction_band_eV": 1.2}, {"charges": "-1/-3", "above_valence_band_eV": 1.17}], "formation_energy_with_fermi_level_at_valence_band_top_eV": {"+1": 3.31, "-1": 3.62, "-2": 4.88, "-3": 5.95}, "growth_for_these_energies": {"favours_the_defect": "most", "chemical_potentials_from_elements_at_0_K_eV": {"N": -1.03}, "in_equilibrium_with": ["N₂ gas at 1000 K and 1 bar"]}, "capture_of_a_carrier": {"check_of_the_relaxation_energy": {"method": "r²SCAN+rVV10 in VASP, on its own structures, corrected for each cell's size", "in_the_first_supercell_at_one_k_point_eV": 0.59, "in_96_atoms_with_four_k_points_eV": 0.42, "note": "If the defect's level is nearly degenerate, those four can hide a real Jahn–Teller distortion, and that cell's value may itself be too low."}, "doubt": "In r²SCAN+rVV10 a larger supercell with four k-points makes the relaxation energy 29% lower. If the defect's level is nearly degenerate, those four can hide a real Jahn–Teller distortion, and that cell's value may itself be too low. Neither cell's value is known to be right. This capture's own is the first cell's, so it and the distance, Huang–Rhys factor, barrier and emission that go with it can't be trusted. The zero-phonon line doesn't depend on it.", "charge_before": -3, "captures": "hole", "zero_phonon_line_eV": 1.07, "relaxation_energy_eV": 0.59, "mean_phonon_energy_meV": 23, "huang_rhys_factor": null, "classical_barrier_to_nonradiative_capture_eV": null, "emission_peak_if_radiative_eV": null, "emission_width_at_300_K_eV": null}}, "bader_charges": {"method": "Bader's partition of r²SCAN+rVV10's density in our DFT code, on VASP's structures and spins, in units of e. They are usually much smaller than formal charges.", "by_the_cell's_charge": {"+1": {"guest": -1.29, "nearest_neighbours": [{"element": "Ge", "count": 2, "mean_charge": 1.09, "in_the_perfect_crystal": 0.69}, {"element": "Se", "count": 1, "mean_charge": -0.04, "in_the_perfect_crystal": -0.69}]}, "−1": {"guest": -1.39, "nearest_neighbours": [{"element": "Ge", "count": 3, "mean_charge": 0.83, "in_the_perfect_crystal": 0.69}, {"element": "Se", "count": 1, "mean_charge": -0.04, "in_the_perfect_crystal": -0.69}]}, "−3": {"guest": -1.59, "nearest_neighbours": [{"element": "Ge", "count": 3, "mean_charge": 0.87, "in_the_perfect_crystal": 0.69}]}}}, "second_code": {"method": "Our DFT code repeated the stable states in r²SCAN+rVV10 as single points on VASP's structures and spins, with its own PAW files and its own energies of the elements. It then searched each for a lower electronic state, with the spin free and the atoms held. The structures, the band edges, any change in a larger supercell and any hydrogen-like estimate are taken from the first calculation, so those aren't checked.", "levels_above_valence_band": {"(+1/−1)": {"VASP_eV": 0.16, "dft_eV": 0.17, "difference_as_percent_of_the_gap": 0.6}, "(−1/−3)": {"VASP_eV": 1.17, "dft_eV": 1.16, "difference_as_percent_of_the_gap": -0.3}}, "formation_energy_from_the_elements_in_mid_gap": {"VASP_eV": 1.78, "dft_eV": 1.91, "difference_as_percent": 7.2}, "search_by_charge": {"+1": "It found no state more than 0.05 eV lower.", "−1": "It found no state more than 0.05 eV lower.", "−3": "It found no state more than 0.05 eV lower."}}}, "HSE06": {"method": {"name": "HSE06 supercell at one k-point, with the atoms relaxed from where r²SCAN+rVV10 left them after a search in PBEsol, and corrected for its size, with r²SCAN+rVV10's changes of energy in a larger supercell of 96 atoms at four k-points", "program": "Our DFT code, after the semilocal runs in VASP 6.6.1, with our own scripts for the search, the relaxations and the size correction", "known_error": "As it's run here, against 9 measured levels of interstitials (all in Si or Ge), this method was 0.13 eV off on average, or 12% of the gap (28% at worst), where guessing mid-gap is 26% off. Any that it didn't find in the gap (2) count as at its edge. That missed our pass mark, since it lacked over a fifth of the levels. It gave no value for 1 more. The tests of the method as it's run here weren't blind: the calculation, and our rules for which values count, were refined after results on those cases had been seen, though nothing was fitted to them."}, "values": {"host_band_gap_eV": 1.37, "stable_charges": [1, -1, -3], "transition_levels": [{"charges": "+1/-1", "above_valence_band_eV": 0.22, "below_conduction_band_eV": 1.14}, {"charges": "-1/-3", "above_valence_band_eV": 1.25, "below_conduction_band_eV": 0.12}]}}, "DD-RSH-CAM": {"method": {"name": "DD-RSH-CAM supercell at one k-point, with the atoms relaxed from where r²SCAN+rVV10 left them after a search in PBEsol, and corrected for its size, with r²SCAN+rVV10's changes of energy in a larger supercell of 96 atoms at four k-points", "program": "Our DFT code, after the semilocal runs in VASP 6.6.1, with our own scripts for the search, the relaxations and the size correction", "known_error": "As it's run here, against 9 measured levels of interstitials (all in Si or Ge), this method was 0.23 eV off on average, or 20% of the gap (54% at worst), and mostly too high, where guessing mid-gap is 26% off. Any that it didn't find in the gap (2) count as at its edge. That missed our pass mark, since it lacked over a fifth of the levels. It gave no value for 1 more. The tests of the method as it's run here weren't blind: the calculation, and our rules for which values count, were refined after results on those cases had been seen, though nothing was fitted to them."}, "values": {"host_band_gap_eV": 1.31, "stable_charges": [1, -1, -3], "further_charges_may_be_stable": true, "transition_levels": [{"charges": "+1/-1", "above_valence_band_eV": 0.24, "below_conduction_band_eV": 1.06}, {"charges": "-1/-3", "above_valence_band_eV": 1.21, "below_conduction_band_eV": 0.09}]}}}, "formation_energy_from_the_elements_in_mid_gap": {"about": "The guest comes from its element at 0 K, and any atom that it replaces returns to its own, so no compound limits their chemical potentials. The Fermi level is in the middle of HSE06's gap, and each method has its own lowest charge there. The elements have r²SCAN's structures and magnetic orders in each method, but for weak moments and moves worth under 0.05 eV, and any change that r²SCAN found in a larger supercell is added in each. Unless it's noted otherwise, the r²SCAN and rev-vdW-DF2 values are VASP's, shifted by our DFT code's difference from it on single points in r²SCAN. The HSE06 value comes from the same code and supercells as its levels, with no dispersion forces. The rev-vdW-DF2 value comes from single points in VASP on r²SCAN's structures and spins, at each charge within 0.5 eV of the lowest in r²SCAN. HSE06's and rev-vdW-DF2's formation energies haven't been checked against measurements.", "r²SCAN+rVV10": {"program": "VASP, shifted towards our DFT code", "charge": -1, "energy_eV": 1.91}, "HSE06": {"program": "our DFT code", "charge": -1, "energy_eV": 2.2, "by_charge_with_fermi_level_at_valence_band_top_eV": {"+1": 2.43, "−1": 2.88, "−3": 5.37}}, "rev-vdW-DF2": {"program": "VASP, shifted towards our DFT code", "charge": -1}}, "explaining_quantities": {"about": "These are for the first supercell, and the charges that came out stable, except those whose energy is only an estimate. Each functional relaxes from the last one's structure, and stops once it's predicted to gain under 8 meV more (16 in r²SCAN, after its first step), so distances may be a few hundredths of an Å off its own minimum, or still the last one's. One k-point can split bonds that should be equal, by as much as 6% for a soft centre in a narrow gap, and so a splitting of that size doesn't show a real distortion. A guest's move off its site may be false too. Orbitals are Kohn–Sham ones at the supercell's one k-point, which misses the band edges, and count from that functional's own valence-band top with no correction for the cell's charge, so they aren't transition levels. The nearest atoms needn't all be bonded.", "host_band_edges_on_r²SCAN+rVV10's_structure_with_the_mean_potentials_aligned": {"r²SCAN+rVV10": {"valence_band_top_eV": 0.0, "conduction_band_bottom_eV": 1.02}, "HSE06": {"valence_band_top_eV": -0.15, "conduction_band_bottom_eV": 1.21}}, "host_static_permittivity_in_r²SCAN_principal_values": [16.9, 17.6, 22.3], "r²SCAN+rVV10": {"moments_and_shares": "within VASP's atomic spheres", "by_charge": {"+1": {"nearest_atoms_Å": {"Ge": [1.98], "Se": [1.92]}, "largest_move_of_a_host_atom_Å": 0.63, "the_cell's_moment_μB": 0, "highest_filled_orbital": {"eV": -0.17, "percent_on_the_guest": 2}, "lowest_empty_orbital": {"eV": 1.05, "percent_on_the_guest": 7}}, "-1": {"nearest_atoms_Å": {"Ge": [2.0, 2.07, 2.11]}, "largest_move_of_a_host_atom_Å": 0.79, "the_cell's_moment_μB": 0, "highest_filled_orbital": {"eV": -0.18, "percent_on_the_guest": 4}, "lowest_empty_orbital": {"eV": 1.35, "percent_on_the_guest": 0}}, "-3": {"nearest_atoms_Å": {"Ge": [1.9], "Se": [2.89]}, "largest_move_of_a_host_atom_Å": 0.52, "the_cell's_moment_μB": 0, "highest_filled_orbital": {"eV": 0.34, "percent_on_the_guest": 10}, "lowest_empty_orbital": {"eV": 1.39, "percent_on_the_guest": 0}}}}, "HSE06": {"moments_and_shares": "Hirshfeld's and Voronoi's, in our DFT code", "by_charge": {"+1": {"nearest_atoms_Å": {"Ge": [1.98, 2.96], "Se": [1.9]}, "largest_move_of_a_host_atom_Å": 0.68, "the_cell's_moment_μB": 0, "highest_filled_orbital": {"eV": -0.2, "percent_on_the_guest": 2}, "lowest_empty_orbital": {"eV": 1.53, "percent_on_the_guest": 5}}, "-1": {"nearest_atoms_Å": {"Ge": [1.99, 2.07, 2.11]}, "largest_move_of_a_host_atom_Å": 0.75, "the_cell's_moment_μB": 0, "highest_filled_orbital": {"eV": -0.2, "percent_on_the_guest": 3}, "lowest_empty_orbital": {"eV": 1.71, "percent_on_the_guest": 0}}, "-3": {"nearest_atoms_Å": {"Se": [2.9]}, "largest_move_of_a_host_atom_Å": 0.52, "the_cell's_moment_μB": 0, "highest_filled_orbital": {"eV": 0.26, "percent_on_the_guest": 8}, "lowest_empty_orbital": {"eV": 1.76, "percent_on_the_guest": 1}}}}, "DD-RSH-CAM": {"moments_and_shares": "Hirshfeld's and Voronoi's, in our DFT code", "by_charge": {"+1": {"nearest_atoms_Å": {"Ge": [1.97, 2.96], "Se": [1.9]}, "largest_move_of_a_host_atom_Å": 0.68, "the_cell's_moment_μB": 0, "highest_filled_orbital": {"eV": -0.18, "percent_on_the_guest": 1}, "lowest_empty_orbital": {"eV": 1.49, "percent_on_the_guest": 4}}, "-1": {"nearest_atoms_Å": {"Ge": [1.99, 2.07, 2.11]}, "largest_move_of_a_host_atom_Å": 0.75, "the_cell's_moment_μB": 0, "highest_filled_orbital": {"eV": -0.18, "percent_on_the_guest": 2}, "lowest_empty_orbital": {"eV": 1.65, "percent_on_the_guest": 0}}, "-3": {"nearest_atoms_Å": {"Se": [2.9]}, "largest_move_of_a_host_atom_Å": 0.52, "the_cell's_moment_μB": 0, "highest_filled_orbital": {"eV": 0.29, "percent_on_the_guest": 8}, "lowest_empty_orbital": {"eV": 1.71, "percent_on_the_guest": 0}}}}}, "structure": {"host": {"relaxed_in": "r²SCAN+rVV10", "relaxed_by": "our DFT code", "cell": {"a": 10.967, "b": 3.797, "c": 4.549}, "sites": [["Ge", "4c", 0.1245, 0.25, 0.1161], ["Se", "4c", 0.3517, 0.25, 0.9891]], "starting_structure": "a measured one from the Crystallography Open Database"}, "defect_in_r²SCAN+rVV10": {"supercell_vectors_Å": [[0.0, -3.797, -9.098], [0.0, -11.391, 0.0], [-10.967, 0.0, -4.549]], "the_16_nearest_atoms_from_the_guest_by_charge_Å": {"+1": [["Ge", 1.84, -0.22, 0.3], ["Se", -0.98, -0.58, 1.54], ["Ge", -0.66, 1.32, -1.33], ["Ge", -0.84, -2.42, -1.43], ["Se", 2.34, 1.72, 1.61], ["Se", -1.2, -0.54, -3.09], ["Se", -3.11, 1.3, -0.7], ["Se", 2.18, -2.26, 1.52], ["Ge", -0.81, 1.42, 3.26], ["Ge", -3.51, -0.58, 0.93], ["Se", -1.08, 3.26, 1.54], ["Ge", 1.79, 3.5, -0.24], ["Se", 3.94, -0.27, -0.92], ["Se", 2.08, 1.59, -3.2], ["Se", -3.28, -2.46, -0.74], ["Se", 2.05, -2.22, -3.2]], "-1": [["Se", 0.99, -0.11, 1.61], ["Ge", -1.96, -0.08, 0.4], ["Ge", 0.54, -1.61, -1.19], ["Ge", 0.5, 1.59, -1.3], ["Se", -2.01, 1.9, -1.24], ["Se", -1.93, -2.13, -1.19], ["Se", 0.31, -0.07, -3.24], ["Ge", 3.38, -0.05, -0.6], ["Ge", 0.7, 1.98, 3.03], ["Se", 0.32, 3.64, 1.15], ["Se", 0.37, -3.83, 1.27], ["Ge", 0.61, -2.12, 3.41], ["Se", -1.77, 1.78, 3.41], ["Se", -1.88, -1.99, 3.32], ["Ge", -2.18, 3.71, 0.54], ["Se", 3.81, 1.9, 0.98]], "-3": [["Ge", 1.79, 0.31, 0.38], ["Ge", -0.58, -1.61, -0.74], ["Ge", -0.63, 1.63, -0.74], ["Se", -1.3, -0.02, 2.58], ["Se", -1.4, 0.05, -2.64], ["Se", 2.01, -1.75, 1.94], ["Se", -3.13, 1.8, -0.03], ["Se", -3.15, -1.83, -0.09], ["Se", 1.87, 2.12, 2.39], ["Se", 2.16, -1.79, -2.61], ["Se", 2.1, 2.01, -2.59], ["Ge", -3.64, -0.05, 1.63], ["Ge", 1.58, -3.66, 0.33], ["Ge", 1.43, 3.86, 0.56], ["Se", -1.21, -3.76, 2.27], ["Se", 4.57, 0.03, -0.48]]}}}, "notes": {"on all the methods": ["Charges from +1 to −3 were calculated, in a supercell of 48 atoms whose images lie 9.9 Å apart. There, at one mean-value k-point, away from Γ, VASP relaxed 106 defect structures with PBEsol, and then, with r²SCAN+rVV10, the best at each charge that the defect held. A relaxation stops, often at its first step in the second functional, once it is predicted to gain under 4 meV more in the first or 8 meV in the second (16 after its first step), and that gain is counted. One that runs out of steps may have up to 50 meV left. The size correction (after Kumagai and Oba) uses a static permittivity of 17 to 22 by axis. Of the structures in PBEsol, 60 began from random places, at charges of +1, 0, −1, −2 and −3, and 23 of these came to no usable end. Where PBEsol left other forms near the best there, the lowest few were relaxed in r²SCAN+rVV10 too. Last, seven in PBEsol began from the best structure of a nearby charge. That stage, with its finds carried to nearby charges, lowered the first supercell's own state by 0.10 eV at +1 and 0.35 eV at −3. Since the first supercell's size can decide between close structures, eight more of them, at charges of +1, 0, −1 and −3, were relaxed in r²SCAN+rVV10 in a larger one too. For the charge −1 such a structure lies 0.10 eV (8% of HSE06's gap) below the earlier choice there, and about level with it in the first supercell. It takes that one's place in both cells. For the charge −3 such a structure lies 0.34 eV (25% of HSE06's gap) below the earlier choice there, and 0.35 eV above it in the first supercell. It takes that one's place in both cells. A structure that was replaced didn't go on to the hybrids, in which it could be the lower.", "At a charge of +1 and −3 at least one starting structure didn't settle, or moved atoms too far out for this cell, and is left out. That near the conduction-band bottom, and at so high a charge, (−1/−3) may not lie in the gap at all, given the error of the correction for the cell's size. No sure result came of the search for a distortion that traps a hole at a charge of −3, so a lower state at a charge of −2 may have been missed.", "Only its likeliest places and some random ones were calculated, so a lower one may have been missed.", "A guest that takes a host atom's site, and leaves that atom between the others, can count as this defect too, but the search often misses such forms. The values aren't compared with those of the two as separate defects, which may cost less.", "Only the nearest neighbours are listed, so longer bonds may be left out.", "Every value leaves out spin–orbit coupling, which in r²SCAN+rVV10 narrows the host's gap by 0.02 eV (2%).", "The host was relaxed with its symmetry kept. On a coarser k-mesh that both codes took, VASP's gap with the supercell's PAW files differs from our DFT code's in HSE06 by −0.004 eV (−0.3%), and in DD-RSH-CAM by +0.037 eV (+2.8%).", "DD-RSH-CAM's share of exact exchange comes from the electronic permittivity in r²SCAN, and wasn't made self-consistent. Fitted to the screening in the random-phase approximation on r²SCAN's bands, its inverse range is 1.23 Å⁻¹.", "The search can still miss a lower structure. In 91 settled defects of a random sample, twelve further random starting structures at each charge that they held lowered the least energy at some Fermi level by over 0.1 eV in 11, in r²SCAN's first supercell. The median of those falls was 0.4 eV (17% of the gap), and the largest 1.9 eV. Counting unstable charges too, 27 of 424 states fell by over 0.1 eV. This record's values include no such further random structures.", "At a charge of +1 and −3, the stage with random starts replaced the search's earlier state, for a gain of under 0.5 eV. That earlier state may not have gone on to any larger supercell or hybrid, where it could be the lower. ", "To scale any error here, 0.1 eV is 7.4% of this crystal's gap in HSE06. The tests and other runs of ours that the methods' notes cite mostly used earlier builds of the programs."], "on r²SCAN+rVV10": ["Aligned by the mean electrostatic potential, HSE06's valence-band top lies 0.15 eV below r²SCAN+rVV10's, and its conduction-band bottom 0.19 eV above r²SCAN+rVV10's, whose gap is 1.02 eV with the supercell's settings. Unless it is said below, a deep level stays put while those edges move, so its depth changes by that edge's shift.", "With r²SCAN+rVV10, VASP also relaxed the states that are stable or nearly so in a larger supercell, of 96 atoms whose images lie 14.2 Å apart, and corrected them likewise. That changed their energies by +0.47 eV at +1, +0.27 eV at 0, +0.21 eV at −1, +0.11 eV at −2 and −0.19 eV at −3. In that cell they and the perfect crystal were last relaxed with four k-points in place of one, which by itself changed their energies by up to 0.07 eV, except that a state with a trapped or a widely spread carrier kept one, and takes that change from a state without it. The results include those changes, while the structures and the relaxation that follows a capture are the first cell's. Any other charge takes the change of the nearest one that was repeated, or of that one's earlier structure where the larger cell chose another. Counting from the valence-band top, and with the structures that the larger cell chose, the first cell alone gave (+1/−1) at 0.29 eV; (−1/−2) at 1.36 eV. A still larger cell might move (+1/−1), (−1/−3) and the formation energy by up to as much again, either way.", "The level (+1/−1) takes more than one electron at once (negative U), and there the charge 0 lies 0.11 eV higher by a hydrogen-like estimate. The level (−1/−3) takes more than one electron at once, but there the charge −2 lies 0.10 eV higher, so near that a negative U isn't shown.", "From its element at 0 K, whatever else that would form, it costs 1.03 eV less.", "At a charge of −3 the defect can capture a hole from the valence-band top, which frees 1.07 eV. The atoms then move, by 11.0 amu^½ Å in mass-weighted distance, and give 0.59 eV to phonons. Of that relaxation, 0.12 eV is the correction for the cell's size, mostly for the ions' polarisation beyond it. The motion and its forces are only those within the cell. By the forces that set off that motion, the phonons' mean energy is 23 meV. Any error in HSE06's gap passes into these energies. This capture is at the level (−2/−3), 1.07 eV above the valence-band top and 0.29 eV below the conduction-band bottom. That isn't among the levels above, since the state at a charge of −2 misses being stable by 0.10 eV where it comes nearest. In that state, with one unpaired electron and 51% of the atoms' spin on one Ge and two Se, it has 3 Ge at 1.82 to 1.91 Å, and 3 Ge atoms have moved 0.6 to 0.7 Å off their sites. In our tests of an earlier version of this method in GaN, emission peaks were 0.15 to 0.9 eV too low, or 4 to 26% of its gap. In r²SCAN+rVV10 a larger supercell with four k-points makes the relaxation energy 29% lower. If the defect's level is nearly degenerate, those four can hide a real Jahn–Teller distortion, and that cell's value may itself be too low. Neither cell's value is known to be right. This capture's own is the first cell's, so it and the distance, Huang–Rhys factor, barrier and emission that go with it can't be trusted. The zero-phonon line doesn't depend on it.", "These further numbers aren't settled. At a charge of −2 the search for a trapped hole found one that is bound by 0.75 eV, but its level reached the gap's other edge, where this method can't follow it. The distortion that traps the hole costs 0.32 eV, so that its light would peak at 0.28 eV.", "N₂ is taken as no richer than at 1000 K and 1 bar, and all else is at 0 K.", "The chemical potentials rest on energies at 0 K in r²SCAN+rVV10, by our DFT code, of the elements, the host and any competing phases, each relaxed within its symmetry and searched for lower magnetic states in small cells. Those phases were picked from lists of known and predicted crystals by earlier calculations and learned potentials' estimates, so one may have been missed. Unmeasured cells that seem to be only the host with a little of the guest weren't counted."], "on HSE06": ["Our DFT code then relaxed the perfect cell and five of the defect's structures in HSE06, on the same lattice but without dispersion forces. The perfect cell's atoms moved by up to 0.02 Å, which gained 0.01 eV, and the defect's structures were given the same moves beforehand. The valence-band top and the gap of 1.37 eV are HSE06's by our DFT code for the crystal's own cell, whose atoms were relaxed likewise, but on a k-mesh and with its symmetry kept. That widened the gap by 0.01 eV.", "At each structure's end our DFT code searched for a lower electronic state, with the net spin free. The atoms were held in that search, so it can miss a state that is lower only once they have moved. For the states that count it found none more than 0.03 eV lower.", "With r²SCAN+rVV10, VASP also relaxed the states that are stable or nearly so in a larger supercell, of 96 atoms whose images lie 14.2 Å apart, and corrected them likewise. That changed their energies by +0.47 eV at +1, +0.27 eV at 0, +0.21 eV at −1, +0.11 eV at −2 and −0.19 eV at −3. In that cell they and the perfect crystal were last relaxed with four k-points in place of one, which by itself changed their energies by up to 0.07 eV, except that a state with a trapped or a widely spread carrier kept one, and takes that change from a state without it. HSE06 wasn't run in that cell, and its energies at those charges are given the same changes. A still larger cell might move a level by up to as much again, either way. Any other charge takes the change of the nearest one that was repeated, or of that one's earlier structure where the larger cell chose another.", "As the Fermi level rises through the gap, the defect's charge goes from +1 to −1, then −3. (+1/−1) lies 0.22 eV above the valence-band top and 1.14 eV below the conduction-band bottom. It takes more than one electron at once (negative U), and there the charge 0 lies 0.18 eV higher by a hydrogen-like estimate. (−1/−3) lies 1.25 eV above the valence-band top and 0.12 eV below the conduction-band bottom. It takes more than one electron at once (negative U), and there the charge −2 lies 0.15 eV higher.", "Counting from the valence-band top, the study from r²SCAN+rVV10's energies, in HSE06's gap of 1.36 eV on r²SCAN's structure, has (+1/−1) at 0.16 eV; (−1/−3) at 1.16 eV.", "The defect's own relaxation in HSE06 gained 0.05 eV at +1, 0.04 eV at 0, 0.03 eV at −1, 0.05 eV at −2 and 0.03 eV at −3.", "The following capture's numbers are only for information, and aren't settled, since one of its two states isn't counted as stable. At a charge of −3 the defect can capture a hole from the valence-band top, which frees 1.10 eV. The atoms then move, by 11.4 amu^½ Å in mass-weighted distance, and give 0.68 eV to phonons, so the emission peaks at 0.42 eV. Of that relaxation, 0.13 eV is the correction for the cell's size, mostly for the ions' polarisation beyond it. The motion and its forces are only those within the cell. By the forces that set off that motion, the phonons' mean energy is 24 meV, and so the Huang–Rhys factor is 28. That makes the band 0.30 eV wide at half its height in the cold, and 0.46 eV at 300 K. The two states' parabolas cross 0.07 eV up, which is the classical barrier to capture without light. Any error in HSE06's gap passes into these energies. This capture is at the level (−2/−3), 1.10 eV above the valence-band top and 0.27 eV below the conduction-band bottom. That isn't among the levels above, since the state at a charge of −2 misses being stable by 0.15 eV where it comes nearest. In that state, with one unpaired electron and 53% of the atoms' spin on one Ge and three Se, it has 3 Ge at 1.81 to 1.90 Å, and 3 Ge atoms have moved 0.6 to 0.7 Å off their sites."], "on DD-RSH-CAM": ["Our DFT code then relaxed the perfect cell and five of the defect's structures in DD-RSH-CAM, on the same lattice but without dispersion forces. The perfect cell's atoms moved by up to 0.02 Å, which gained 0.01 eV, and the defect's structures were given the same moves beforehand. The valence-band top and the gap of 1.31 eV are DD-RSH-CAM's by our DFT code for the crystal's own cell, whose atoms were relaxed likewise, but on a k-mesh and with its symmetry kept. That hardly changed the gap. DD-RSH-CAM's share of exact exchange falls from 100% at short range to 8% at long range, which is the inverse of the crystal's electronic permittivity, and is half way between at 0.4 Å.", "At each structure's end our DFT code searched for a lower electronic state, with the net spin free. The atoms were held in that search, so it can miss a state that is lower only once they have moved. For the states that count it found none more than 0.03 eV lower.", "With r²SCAN+rVV10, VASP also relaxed the states that are stable or nearly so in a larger supercell, of 96 atoms whose images lie 14.2 Å apart, and corrected them likewise. That changed their energies by +0.47 eV at +1, +0.27 eV at 0, +0.21 eV at −1, +0.11 eV at −2 and −0.19 eV at −3. In that cell they and the perfect crystal were last relaxed with four k-points in place of one, which by itself changed their energies by up to 0.07 eV, except that a state with a trapped or a widely spread carrier kept one, and takes that change from a state without it. DD-RSH-CAM wasn't run in that cell, and its energies at those charges are given the same changes. A still larger cell might move a level by up to as much again, either way. Any other charge takes the change of the nearest one that was repeated, or of that one's earlier structure where the larger cell chose another.", "As the Fermi level rises through the gap, the defect's charge goes from +1 to −1, then −3. (+1/−1) lies 0.24 eV above the valence-band top and 1.06 eV below the conduction-band bottom. It takes more than one electron at once (negative U), and there the charge 0 lies 0.17 eV higher. (−1/−3) lies 1.21 eV above the valence-band top and 0.09 eV below the conduction-band bottom. It takes more than one electron at once, but there the charge −2 lies 0.08 eV higher, so near that a negative U isn't shown.", "Counting from the valence-band top, the study from r²SCAN+rVV10's energies, in HSE06's gap of 1.4 eV, has (+1/−1) at 0.16 eV; (−1/−3) at 1.16 eV. That puts (+1/−1) 1.20 eV and (−1/−3) 0.19 eV below HSE06's conduction-band bottom.", "The defect's own relaxation in DD-RSH-CAM gained 0.04 eV at +1, 0.03 eV at 0, 0.04 eV at −1, 0.04 eV at −2 and 0.02 eV at −3.", "The following capture's numbers are only for information, and aren't settled, since one of its two states isn't counted as stable. At a charge of +1 the defect can capture an electron from the conduction-band bottom, which frees 0.89 eV. The atoms then move, by 14.6 amu^½ Å in mass-weighted distance, and give 0.70 eV to phonons, so the emission peaks at 0.19 eV. Of that relaxation, 0.04 eV is the correction for the cell's size, mostly for the ions' polarisation beyond it. The motion and its forces are only those within the cell. By the forces that set off that motion, the phonons' mean energy is 12 meV, and so the Huang–Rhys factor is 58. That makes the band 0.22 eV wide at half its height in the cold, and 0.45 eV at 300 K. The two states' parabolas cross 0.01 eV up, which is the classical barrier to capture without light. Any error in DD-RSH-CAM's gap passes into these energies. This capture is at the level (+1/0), 0.41 eV above the valence-band top and 0.89 eV below the conduction-band bottom. That isn't among the levels above, since the state at a charge of 0 misses being stable by 0.17 eV where it comes nearest. In that state, with one unpaired electron and 36% of the atoms' spin on two Se, one Ge and one N, it has 1 Se at 1.84 Å and 3 Ge at 2.08 to 2.12 Å."]}, "run_times": ["HSE06 single point, with a search for lower states, in our DFT code, 2 runs (48 to 49 atoms): 391 to 557 s each on 8 vCPUs (AMD EPYC, Intel Xeon).", "HSE06 relaxation, with a search for lower states, in our DFT code, 6 runs (48 to 49 atoms): 306 to 2,472 s each on 8 vCPUs (AMD EPYC, Intel Xeon).", "HSE06 band edges of the host in our DFT code, 2 runs (8 atoms): 19 to 23 s each on 16 vCPUs (AMD EPYC).", "HSE06 relaxation of the host's own cell in our DFT code (8 atoms): 38 s on 8 vCPUs (Intel Xeon).", "DD-RSH-CAM single point, with a search for lower states, in our DFT code, 2 runs (48 to 49 atoms): 484 to 1,926 s each on 8 vCPUs (AMD EPYC, Intel Xeon).", "DD-RSH-CAM relaxation, with a search for lower states, in our DFT code, 7 runs (48 to 49 atoms): 794 to 4,775 s each on 8 vCPUs (Intel Xeon).", "DD-RSH-CAM band edges of the host in our DFT code, 2 runs (8 atoms): 24 to 27 s each on 16 vCPUs (AMD EPYC).", "DD-RSH-CAM relaxation of the host's own cell in our DFT code (8 atoms): 96 s on 8 vCPUs (Intel Xeon).", "HSE06 single point of a reference in our DFT code (2 atoms): 8 s on 8 vCPUs (AMD EPYC).", "r²SCAN+rVV10 single point, with a search for lower states, in our DFT code, 4 runs (48 to 49 atoms): 39 to 142 s each on 8 vCPUs (AMD EPYC, Intel Xeon).", "r²SCAN+rVV10 single point of a reference in our DFT code (2 atoms): 3 s on 8 vCPUs (AMD EPYC)."]}